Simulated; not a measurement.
{"subject": "A step of wet etching: the Si–C bond of Si(OH)₃–CH₂SiH₃, attacked in water by OH⁻, with 1 further water molecule", "context": "The cluster is a free molecule that stands for one site of SiC or SiCO, with no lattice to hold it. The etchant is met in TMAH, KOH and ammonia baths. Clusters and etchants are crossed systematically, so this needn't be a workable etch, and one step's rate isn't a film's etch rate.", "cluster_smiles": "O[Si:1](O)(O)[CH2:2][SiH3]", "etchant_smiles": "[OH-:3]", "numbered_atoms": "1 is the centre, 2 leaves it, and 3 or an atom like it attacks. Protons on N, O, S and halogens are free to move, so the names are of the starting forms.", "total_charge": -1, "method": {"search": "A learned potential (OrbMol-v2), with a correction for the solvent that we fitted to DFT, searched at random for the complexes, intermediates and saddles, with protons passing directly or by way of the other molecules. It kept only paths on which the named etchant breaks the named bond, though a water may bind the centre too, and which leave the cluster's other bonds whole. So an attack by another of the molecules, on another bond or on a capping group may be faster. Most of that search ran on a quicker network that we taught to copy the potential, which then refined the lowest. All structures are closed shells, so no path by way of radicals, or of the solid's own electrons and holes, was searched.", "structures_and_vibrations": "B3LYP-D4 in PySCF, in a C-PCM continuum of water with SMD's radii (but at least 2 Å for metals), then converged the lowest candidates, followed each saddle downhill to both its ends by relaxations in short steps, and gave the vibrations, by differences of its forces. Its basis is def2-SVP on H to F, and def2-TZVP on heavier atoms without the main groups' f functions, with diffuse functions on N, chalcogens and halogens. Every structure, vibration and energy here is from DFT or beyond. ", "energies": "Final energies are single points by PySCF, in the def2-TZVPD basis with density fitting, in SMD's continuum of water at 25 °C, with SMD18's radii for Br and I and at least 2 Å for each metal. Elements past Kr have def2's scalar-relativistic core potentials, and there is no other relativity, no spin–orbit coupling and no counterpoise correction. The second continuum is C-PCM, with 1.2 times the van der Waals radii (1.32 Å for H, and at least 2.4 Å for metals) and no surface tensions. The values in a vacuum are on the same structures. There most ions with two or more negative charges don't bind their last electrons, which only the basis holds in. CCSD(T) is a composite estimate of its basis limit in a vacuum, with ωB97M-V's solvation energy added: Hartree–Fock in quadruple zeta, MP2's correlation extrapolated from triple and quadruple zeta (both by PySCF), and Psi4's DLPNO-CCSD(T) less its local MP2 in triple zeta, with its normal cut-offs, but for a tight one on pairs and looser ones on triples. The bases are jun-cc-pV(n+d)Z for H, B to F and Al to Cl, cc-pwCVnZ for the d block, and aug-cc-pwCVnZ less its highest diffuse shell for the heavier p block, with core potentials from Cu on. The d block's outer cores and the heavier p block's d shells are correlated, and other cores are frozen. On 14 small reactions of ours, the local approximation was 0.014 eV (0.6% of their mean size) from canonical CCSD(T) on average, and at most 0.04 eV (3%), and bound every complex a little too weakly.", "charges_and_bond_orders": "Charges, Wiberg's bond orders (both in intrinsic atomic orbitals) and frontier levels are ωB97M-V's in SMD. Atoms are numbered by their lines in that point's own structure, and angles are in degrees.", "free_energies": "A free energy adds to each method's energy the zero-point and thermal terms of a rigid rotor and harmonic oscillator, with Grimme's free-rotor entropy for soft modes, at 1 mol/L. Each state is the lowest arrangement that was found for it, with no symmetry number or entropy of conformers, so values are for one bond. Changes of conformer and of hydrogen bonds, the moves of protons away from an intermediate's centre or within the reactants' and products' complexes, and a metal's uptake of water are all taken to be fast.", "barriers_and_rates": "The barrier is the largest rise in free energy along the path, from the separate reactants, their complex, or any intermediate that is reached before that rise's top. B3LYP-D4, with estimated thermal terms, judges which minima off the path are so reached. But where such a minimum seemed deep enough to raise the barrier, and its way in lay within about 30 kJ/mol of that top, ωB97M-V at 25 °C settles it for all methods. Every method's barrier is along the path that is lowest by ωB97M-V, which needn't be its own lowest. Rates are Eyring's, with no tunnelling or recrossing. The continuum is that of pure water at 25 °C at every temperature, which is a rough stand-in for a hot or concentrated bath, and its own entropy is counted in the energy. Bringing molecules together costs a gas's entropy here, so a barrier from the separate reactants probably grows too fast with temperature, by roughly 15 kJ/mol in 100 K, and these rates give no reliable activation energy."}, "known_errors": "These calculations missed their check against measurements, in every method. On 31 measured rates of molecules in water, ωB97M-V's barriers are 13 kJ/mol (17%) off on average, which is over a hundredfold in rate. It orders 49 of 53 clearly different pairs of molecules' rates rightly, but its differences are about as far off as the measured ones are large. Against 19 etch rates of Si, Ge and their compounds, each taken as one site's barrier, it's 27 kJ/mol (30%) off, and orders only 16 of 21 clear pairs rightly, so it doesn't predict selectivities. Its 22 activation energies are 30 kJ/mol (51%) too low on average. No molecule tested an oxidation, fluoride's attack on Si, or any bond of Si or Ge but Si–O, and nothing tested HfO₂, ZrO₂, a low-k film or any III–V compound but AlN. The continuum alone hydrates a small ion too weakly, so with few waters the separate reactants lie too high, by tens of kJ/mol where there are none, and the levels above them are too low. The barrier can still be much higher, with so little water to carry a proton or hydrate the group that leaves. Water's own path also runs in such a bath, so a barrier above water's doesn't mean that this etchant slows the step. In our own tests, three new searches in place of the one, with an earlier and less thorough way of following them up, moved 102 barriers by 4 kJ/mol (6%) on average, 13 of them by over 10, and by at most 26. Converging and vibrating the structures again in a triple-zeta basis on every atom moved 21 smaller cases' barriers by 1.2 kJ/mol (1.4%) on average, and by at most 4. The forces leave out the grid's response. Adding it, on a finer grid, moved 34 structures' free energies by 0.3 kJ/mol on average (0.4% of a typical barrier), and by at most 3.", "separate_reactants": {"about": "The zero of every level is the cluster alone at 1 mol/L, and the etchant together with its waters at 1 mol/L, each in the continuum.", "cluster": {"centre": "Si2", "centre's_charge": 1.86, "centre's_neighbours": [{"atoms": "Si2–C5", "group": "CH₂(Si), which leaves", "length_ang": 1.842, "bond_order": 0.78, "charge": -1.14}, {"atoms": "Si2–O1", "group": "OH", "length_ang": 1.65, "bond_order": 0.75, "charge": -0.92, "hydrogen_bonds_accepted": 0, "angle_from_the_leaving_atom": 107}, {"atoms": "Si2–O3", "group": "OH", "length_ang": 1.645, "bond_order": 0.75, "charge": -0.92, "hydrogen_bonds_accepted": 0, "angle_from_the_leaving_atom": 108}, {"atoms": "Si2–O4", "group": "OH", "length_ang": 1.652, "bond_order": 0.75, "charge": -0.91, "hydrogen_bonds_accepted": 0, "angle_from_the_leaving_atom": 115}], "highest_filled_eV": -10.857, "lowest_empty_eV": 0.716}, "etchant_with_its_waters": {"molecules": "OH⁻ + H₂O", "highest_filled_eV": -9.357}}, "mechanism": "associative: the centre takes a new group, and the bond breaks afterwards", "lowest_path_found": [{"point": "the reactants' complex", "molecules": "Si₂CH₇O₃⁻ + 2 H₂O", "free_energy_at_25_C_kJ_per_mol": {"ωB97M-V": -23.0, "PBE0-D3(BJ)": -25.7, "r²SCAN-D4": -29.0, "LC-ωPBE-D3(BJ)": -18.8, "CCSD(T)": -24.1, "ωB97M-V in C-PCM": -33.2}, "energy_without_thermal_terms_by_ωB97M-V_kJ_per_mol": -79.5, "centre": "Si2", "centre's_charge": 1.78, "centre's_neighbours": [{"atoms": "Si2–C5", "group": "CH₂(Si), which leaves", "length_ang": 1.874, "bond_order": 0.7, "charge": -1.15}, {"atoms": "Si2–O1", "group": "O", "length_ang": 1.59, "bond_order": 1.0, "charge": -1.15, "hydrogen_bonds_accepted": 1, "angle_from_the_leaving_atom": 114}, {"atoms": "Si2–O3", "group": "OH", "length_ang": 1.678, "bond_order": 0.69, "charge": -0.93, "hydrogen_bonds_accepted": 0, "angle_from_the_leaving_atom": 104}, {"atoms": "Si2–O4", "group": "OH", "length_ang": 1.674, "bond_order": 0.69, "charge": -0.96, "hydrogen_bonds_accepted": 0, "angle_from_the_leaving_atom": 108}]}, {"point": "saddle 1", "what": "Between the two ends of its descents, Si2–O7 forms and H10 moves from O7 to O3.", "unstable_mode_per_cm": "204i", "that_mode_mostly_changes": ["Si2–O7"], "free_energy_at_25_C_kJ_per_mol": {"ωB97M-V": 28.1, "PBE0-D3(BJ)": 30.8, "r²SCAN-D4": 24.1, "LC-ωPBE-D3(BJ)": 34.3, "CCSD(T)": 30.9, "ωB97M-V in C-PCM": 12.0}, "energy_without_thermal_terms_by_ωB97M-V_kJ_per_mol": -32.3, "centre": "Si2", "centre's_charge": 1.79, "centre's_neighbours": [{"atoms": "Si2–C5", "group": "CH₂(Si), which leaves", "length_ang": 1.868, "bond_order": 0.74, "charge": -1.12}, {"atoms": "Si2–O1", "group": "OH", "length_ang": 1.702, "bond_order": 0.65, "charge": -0.95, "hydrogen_bonds_accepted": 0, "angle_from_the_leaving_atom": 98}, {"atoms": "Si2–O3", "group": "OH", "length_ang": 1.674, "bond_order": 0.71, "charge": -0.94, "hydrogen_bonds_accepted": 0, "angle_from_the_leaving_atom": 120}, {"atoms": "Si2–O4", "group": "OH", "length_ang": 1.661, "bond_order": 0.74, "charge": -0.93, "hydrogen_bonds_accepted": 0, "angle_from_the_leaving_atom": 118}, {"atoms": "Si2–O7", "group": "OH", "length_ang": 2.344, "bond_order": 0.22, "charge": -0.98, "hydrogen_bonds_accepted": 1, "angle_from_the_leaving_atom": 86}]}, {"point": "intermediate 1", "what": "an adduct", "molecules": "Si₂CH₉O₄⁻ + H₂O", "free_energy_at_25_C_kJ_per_mol": {"ωB97M-V": 1.8, "PBE0-D3(BJ)": 7.6, "r²SCAN-D4": 2.6, "LC-ωPBE-D3(BJ)": 7.0, "CCSD(T)": 0.9, "ωB97M-V in C-PCM": -10.0}, "energy_without_thermal_terms_by_ωB97M-V_kJ_per_mol": -60.5, "centre": "Si2", "centre's_charge": 1.78, "centre's_neighbours": [{"atoms": "Si2–C5", "group": "CH₂(Si), which leaves", "length_ang": 1.895, "bond_order": 0.7, "charge": -1.12}, {"atoms": "Si2–O1", "group": "OH", "length_ang": 1.708, "bond_order": 0.68, "charge": -0.93, "hydrogen_bonds_accepted": 0, "angle_from_the_leaving_atom": 118}, {"atoms": "Si2–O3", "group": "OH", "length_ang": 1.788, "bond_order": 0.54, "charge": -0.98, "hydrogen_bonds_accepted": 0, "angle_from_the_leaving_atom": 94}, {"atoms": "Si2–O4", "group": "OH", "length_ang": 1.708, "bond_order": 0.67, "charge": -0.93, "hydrogen_bonds_accepted": 0, "angle_from_the_leaving_atom": 121}, {"atoms": "Si2–O8", "group": "OH", "length_ang": 1.817, "bond_order": 0.51, "charge": -0.91, "hydrogen_bonds_accepted": 1, "angle_from_the_leaving_atom": 90}]}, {"point": "saddle 2", "what": "Between the two ends of its descents, Si2–C5 breaks and H10 moves from O3 to C5.", "unstable_mode_per_cm": "228i", "that_mode_mostly_changes": ["C5–H10", "Si2–C5"], "free_energy_at_25_C_kJ_per_mol": {"ωB97M-V": 65.1, "PBE0-D3(BJ)": 67.2, "r²SCAN-D4": 61.4, "LC-ωPBE-D3(BJ)": 79.9, "CCSD(T)": 65.0, "ωB97M-V in C-PCM": 45.5}, "energy_without_thermal_terms_by_ωB97M-V_kJ_per_mol": 17.5, "centre": "Si2", "centre's_charge": 1.9, "centre's_neighbours": [{"atoms": "Si2–C5", "group": "CH₂(Si), which leaves", "length_ang": 2.82, "bond_order": 0.16, "charge": -1.24}, {"atoms": "Si2–O1", "group": "OH", "length_ang": 1.662, "bond_order": 0.7, "charge": -0.93, "hydrogen_bonds_accepted": 0, "angle_from_the_leaving_atom": 175}, {"atoms": "Si2–O3", "group": "OH", "length_ang": 1.664, "bond_order": 0.69, "charge": -0.9, "hydrogen_bonds_accepted": 1, "angle_from_the_leaving_atom": 75}, {"atoms": "Si2–O4", "group": "OH", "length_ang": 1.653, "bond_order": 0.73, "charge": -0.91, "hydrogen_bonds_accepted": 0, "angle_from_the_leaving_atom": 83}, {"atoms": "Si2–O8", "group": "OH", "length_ang": 1.649, "bond_order": 0.73, "charge": -0.92, "hydrogen_bonds_accepted": 0, "angle_from_the_leaving_atom": 79}], "other_changing_bonds": [{"atoms": "C5–H10", "length_ang": 2.081, "bond_order": 0.06}]}, {"point": "the products' complex", "molecules": "SiH₃O₄⁻ + SiCH₆ + H₂O", "free_energy_at_25_C_kJ_per_mol": {"ωB97M-V": -102.4, "PBE0-D3(BJ)": -95.8, "r²SCAN-D4": -105.8, "LC-ωPBE-D3(BJ)": -94.9, "CCSD(T)": -104.6, "ωB97M-V in C-PCM": -108.5}, "energy_without_thermal_terms_by_ωB97M-V_kJ_per_mol": -152.4, "centre": "Si2", "centre's_charge": 1.87, "centre's_neighbours": [{"atoms": "Si2–C5", "group": "CH₃(Si), which leaves", "length_ang": 4.257, "bond_order": 0, "charge": -0.88}, {"atoms": "Si2–O1", "group": "OH", "length_ang": 1.667, "bond_order": 0.68, "charge": -0.94, "hydrogen_bonds_accepted": 0}, {"atoms": "Si2–O3", "group": "OH", "length_ang": 1.668, "bond_order": 0.68, "charge": -0.94, "hydrogen_bonds_accepted": 0}, {"atoms": "Si2–O4", "group": "O", "length_ang": 1.575, "bond_order": 1.04, "charge": -1.16, "hydrogen_bonds_accepted": 1}, {"atoms": "Si2–O7", "group": "OH", "length_ang": 1.667, "bond_order": 0.68, "charge": -0.94, "hydrogen_bonds_accepted": 0}]}], "barrier": {"at_25_C_kJ_per_mol": {"ωB97M-V": 88.0, "PBE0-D3(BJ)": 92.9, "r²SCAN-D4": 90.5, "LC-ωPBE-D3(BJ)": 98.7, "CCSD(T)": 89.2, "ωB97M-V in C-PCM": 78.8}, "range_over_the_methods_kJ_per_mol": 19.9, "that_range_as_percent_of_ωB97M-V's_barrier": 23, "by_ωB97M-V_it_runs": "from the reactants' complex to saddle 2", "its_parts_by_ωB97M-V_kJ_per_mol": {"energy_in_a_vacuum": 44.2, "the_continuum": 52.8, "zero_point_energy": -7.6, "thermal_enthalpy": 1.0, "minus_T_times_entropy": -2.4}, "the_same_rise_by_the_structures'_B3LYP-D4_kJ_per_mol": 116.9}, "rates": [{"celsius": 25, "barrier_by_ωB97M-V_kJ_per_mol": 88.0, "log10_of_the_rate_per_second_with_1_mol_per_L_of_etchant": {"ωB97M-V": -2.6, "PBE0-D3(BJ)": -3.5, "r²SCAN-D4": -3.1, "LC-ωPBE-D3(BJ)": -4.5, "CCSD(T)": -2.8, "ωB97M-V in C-PCM": -1.0}, "log10_of_the_dilute_rate_constant_from_the_separate_reactants_by_ωB97M-V_L_per_mol_s": 1.4}, {"celsius": 80, "barrier_by_ωB97M-V_kJ_per_mol": 87.8, "log10_of_the_rate_per_second_with_1_mol_per_L_of_etchant": {"ωB97M-V": -0.1, "PBE0-D3(BJ)": -0.8, "r²SCAN-D4": -0.5, "LC-ωPBE-D3(BJ)": -1.7, "CCSD(T)": -0.3, "ωB97M-V in C-PCM": 1.2}}], "net_reaction": {"about": "That bond's reaction with the neutral reagent, between separate molecules in the continuum with no explicit water, each at 1 mol/L but for water, which is pure. Against eight measured equilibria, ωB97M-V's net reactions are 28 kJ/mol (109%) too favourable for the four in which HF replaces a borate's OH, and 6 (47%) off on average for the rest.", "smiles": "O + O[Si](O)(O)C[SiH3] >> C[SiH3] + O[Si](O)(O)O", "free_energy_at_25_C_kJ_per_mol": {"ωB97M-V": -95.7, "PBE0-D3(BJ)": -90.2, "r²SCAN-D4": -100.4, "LC-ωPBE-D3(BJ)": -89.5, "CCSD(T)": -96.1, "ωB97M-V in C-PCM": -101.7}, "energy_without_thermal_terms_by_ωB97M-V_kJ_per_mol": -82.9}, "starts_in_the_search": 8348, "series": ["Si–CH₂SiH₃, with OH or F on the centre, in which what changes is the number of F groups on the centre", "Si(OH)₃ bound to a bridging C, in which what changes is the group that leaves", "Si(OH)–CH₂SiH₃, with OH or CH₂SiH₃ on the centre, in which what changes is the number of CH₂SiH₃ groups on the centre", "Si(OH)₃ bound to SiH₃ through a bridge, in which what changes is the bridge", "Si(OH)₃–CH₂SiH₃ with each etchant"], "structures_ang": {"the separate cluster": ["O -1.089 -1.054 -1.231", "Si 0.405 -0.538 -0.759", "O 1.176 -1.625 0.206", "O 1.382 -0.367 -2.080", "C 0.154 1.007 0.211", "Si -0.851 0.900 1.792", "H -1.162 -1.797 -1.848", "H 1.518 -2.446 -0.178", "H 1.048 0.132 -2.840", "H -0.332 1.747 -0.449", "H 1.149 1.413 0.467", "H -0.219 -0.029 2.763", "H -0.950 2.239 2.430", "H -2.228 0.418 1.516"], "the reactants' complex": ["O 0.095 0.794 -1.668", "Si -0.156 1.437 -0.236", "O -0.300 3.109 -0.261", "O -1.592 0.931 0.460", "C 1.231 1.136 0.986", "Si 1.687 -0.647 1.297", "O -2.051 -1.794 0.099", "O -0.479 -1.668 -2.098", "H -1.488 -1.849 -0.720", "H -0.948 3.466 -0.887", "H -1.794 -0.029 0.366", "H 2.139 1.649 0.622", "H 0.970 1.597 1.956", "H 2.764 -0.765 2.320", "H 2.179 -1.308 0.060", "H 0.525 -1.433 1.793", "H -1.537 -2.249 0.783", "H -0.998 -1.702 -2.914", "H -0.247 -0.674 -1.957"], "saddle 1": ["O -1.369 2.074 0.672", "Si -0.196 0.945 0.174", "O -0.199 1.335 -1.454", "O 1.086 1.508 1.067", "C -1.068 -0.600 0.759", "Si -2.229 -1.363 -0.489", "O 1.388 -0.517 -0.749", "O 3.370 -0.124 0.754", "H -1.205 2.984 0.387", "H 0.452 0.732 -1.860", "H 2.622 -0.381 0.078", "H -0.346 -1.369 1.073", "H -1.671 -0.332 1.645", "H -1.500 -1.845 -1.692", "H -2.952 -2.531 0.088", "H -3.255 -0.386 -0.941", "H 1.073 -1.431 -0.742", "H 1.931 1.014 1.006", "H 4.070 0.287 0.225"], "intermediate 1": ["O -0.788 -0.127 2.615", "Si -0.265 -0.537 1.042", "O 1.001 -1.585 1.746", "O -0.871 -1.922 0.247", "C 0.968 0.624 0.192", "Si 1.564 0.005 -1.460", "O -1.777 1.948 -1.841", "O -1.653 0.385 0.318", "H -1.518 0.508 2.581", "H 1.565 -1.116 2.374", "H -0.357 -2.710 0.477", "H 0.528 1.622 0.031", "H 1.863 0.750 0.825", "H 2.545 0.936 -2.086", "H 0.448 -0.154 -2.432", "H 2.240 -1.316 -1.345", "H -1.325 1.474 -2.555", "H -1.694 1.344 -1.048", "H -2.473 -0.129 0.319"], "saddle 2": ["O 1.298 2.482 1.288", "Si 1.031 1.094 0.412", "O 0.332 0.074 1.525", "O 0.015 1.631 -0.776", "C 0.735 -1.370 -0.926", "Si -0.950 -1.734 -1.486", "O -2.137 0.932 2.487", "O 2.595 0.785 -0.013", "H 0.517 2.931 1.640", "H 0.234 -0.756 0.999", "H -0.356 0.927 -1.331", "H 1.384 -1.107 -1.782", "H 1.197 -2.224 -0.395", "H -1.856 -2.098 -0.350", "H -1.564 -0.507 -2.106", "H -1.235 -2.802 -2.516", "H -1.272 0.605 2.151", "H 2.652 -0.049 -0.507", "H -2.622 1.187 1.688"], "the products' complex": ["O 1.636 -1.302 -0.965", "Si 0.042 -1.625 -1.332", "O 0.154 -2.737 -2.570", "O -0.831 -0.352 -1.647", "C 0.738 1.207 1.769", "Si -1.111 1.027 1.965", "O -0.489 -2.540 -0.045", "O 0.300 1.998 -1.886", "H 2.045 -0.582 -1.465", "H -0.679 -2.967 -3.006", "H 1.067 0.786 0.807", "H 1.266 0.676 2.577", "H 1.029 2.269 1.804", "H -1.557 1.529 3.294", "H -1.850 1.785 0.923", "H -1.522 -0.401 1.871", "H -0.828 -2.042 0.714", "H 0.715 2.183 -1.032", "H -0.125 1.088 -1.773"]}, "run_times": ["search by a learned potential (OrbMol-v2) plus a model of solvation, 2 runs (14 to 19 atoms): 36 to 1,098 s each on 16 vCPUs (AMD EPYC, Intel Xeon).", "convergence of saddles, with the descents to their ends, by B3LYP-D4 in C-PCM water, in PySCF, 2 runs (19 atoms): 362 to 400 s each on 8 vCPUs (AMD EPYC).", "relaxation of the lowest candidates by B3LYP-D4 in C-PCM water, in PySCF, 3 runs (19 atoms): 237 to 360 s each on 8 vCPUs (AMD EPYC).", "vibrations by B3LYP-D4 in C-PCM water, in PySCF, 5 runs (19 atoms): 236 to 333 s each on 16 vCPUs (AMD EPYC).", "relaxation of the lowest candidates by B3LYP-D4 in C-PCM water, in PySCF, 5 runs (3 to 14 atoms): 17 to 429 s each on 4 vCPUs (AMD EPYC, Intel Xeon).", "vibrations by B3LYP-D4 in C-PCM water, in PySCF, 5 runs (3 to 14 atoms): 7 to 440 s each on 4 vCPUs (AMD EPYC, Intel Xeon).", "search by a learned potential (OrbMol-v2) plus a model of solvation, 4 runs (3 to 9 atoms): 10 to 234 s each on 4 vCPUs (AMD EPYC, Intel Xeon).", "def2-TZVPD single points in PySCF, in four functionals in SMD water, and in ωB97M-V also in C-PCM and a vacuum, 10 runs (3 to 19 atoms): 18 to 373 s each on 4 vCPUs (AMD EPYC, Intel Xeon)."]}